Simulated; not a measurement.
{"formula": "V4CrRu", "space_group": "Cmmm", "property": "plasma frequency and Fermi velocity", "method": {"name": "r²SCAN", "program": "The DFT code and BoltzTraP2 26.3.1", "known_error": "In our tests on 28 metals, its plasma frequencies missed the measured ones by 13% in the median and were mostly too high, most of all in the magnets Fe and FeSn, at 1.7 and 2.6 times the measured."}, "notes": ["BoltzTraP2 interpolated the bands from 424 irreducible k-points. The sums over the Fermi surface are at 300 K, without spin–orbit coupling. The plasma frequency is Drude's, unscreened. All electrons are taken to have one mean free path λ, which isn't calculated. Correlations that make electrons heavier are left out.", "The remaining notes are on the crystal's structure and ground state.", "r²SCAN puts the magnetic metals Cr, Fe and Co too low in energy beside many of their compounds, so one that has been made can seem unstable, most of all where that element is among its competing phases."], "structure": {"cell": {"a": 4.16, "b": 8.919, "c": 4.156}, "sites": [["V", "4i", 0, 0.3346, 0], ["V", "4j", 0, 0.1629, 0.5], ["Cr", "2a", 0, 0, 0], ["Ru", "2c", 0.5, 0, 0.5]], "relaxed_in": "r²SCAN", "starting_structure": "a calculated one from the Alexandria database"}, "values": {"plasma_frequency_eV": 5.36, "rms_fermi_velocity_1e5_m_per_s": 5.68, "resistivity_times_mean_free_path_1e-16_ohm_m2": 10.2, "lowest_plasma_frequency_eV": 4.84, "highest_plasma_frequency_eV": 5.82, "resistivity_times_mean_free_path_along_best_axis_1e-16_ohm_m2": 8.86, "resistivity_times_mean_free_path_along_worst_axis_1e-16_ohm_m2": 12.0}, "ground_state": {"method": "r²SCAN", "program": "dft", "energy_above_hull_meV_per_atom": 18, "magnetic_order": "none"}, "notes_on_the_results": {"notes": ["The plasma frequency is 5.82 eV along a, 5.36 along c and 4.84 along b, with a root mean square of 5.36. On their own k-mesh, these sums have 0.44 states per eV and atom at the Fermi level.", "The resistivity times λ is 8.86 × 10⁻¹⁶ Ω m² along a, 10.3 along c and 12.0 along b, with a harmonic mean of 10.2."]}, "run_times": {"this_property": ["r²SCAN single point with band energies, 3 runs (6 atoms, 640 k-points): from 15 s (bands at 320 k-points) to 21 s (bands at 424 k-points) on 4 vCPUs, summing to 52 s.", "BoltzTraP2, band interpolation and Boltzmann transport, 2 runs (6 atoms, 8 bands): 9 s (170 irreducible k-points) and 11 s (424 irreducible k-points) on 4 vCPUs (AMD EPYC).", "Together these used 4.8 vCPU-minutes."]}}